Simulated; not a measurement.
{"formula": "Y2O3", "space_group": "Ia-3", "property": "pair of antisites", "of": {"defect": "O and Y on each other's sites", "charge": 0}, "method": {"name": "r²SCAN supercell, relaxed in a fixed cell", "program": "our DFT code", "known_error": "It wasn't checked against measurement; in seven tests a larger cell changed it by up to 0.34 eV, and may change it by more where the two atoms aren't neighbours or leave their sites."}, "notes": ["DFT relaxed at least one pair, and any others may have been relaxed only by a learned potential (PET-OMat).", "Only the neutral defect was calculated, though in a crystal with a gap a charged one may cost less.", "The remaining notes are on the crystal's structure and ground state.", "The gap in r²SCAN is typically 20 to 30% too narrow, by our tests."], "caution": "The crystal's structure or ground state is in some doubt; see the notes after the results.", "values": {"energy_to_exchange_two_nearby_atoms_eV": null}, "structure": {"cell": {"a": 10.61}, "sites": [["Y", "8a", 0, 0, 0], ["Y", "24d", 0.2825, 0, 0.25], ["O", "48e", 0.0983, 0.1408, 0.6299]], "relaxed_in": "r²SCAN", "starting_structure": "a measured one from the Crystallography Open Database"}, "ground_state": {"method": "r²SCAN", "program": "our DFT code", "energy_above_hull_meV_per_atom": 0, "magnetic_order": "none"}, "notes_on_the_results": {"notes": ["Its energy isn't settled. No pair that was calculated stays exchanged: on relaxing, an atom goes back to its own site, or to another site of its element, or a like atom takes the site that it left.", "The remaining notes are on the crystal's structure and ground state.", "Only estimates put some other structures of this formula higher, so one may still be lower. They rest partly on a stored DFT result in ABINIT's r²SCAN, shifted by a fit to the scale of our DFT code's r²SCAN, and partly on structures that a learned potential relaxed, and DFT didn't."]}, "run_times": {"this_property": ["The learned potential PET-OMat, relaxations of a supercell with an antisite pair, 2 runs (80 atoms): 47 s (4 defect positions) and 2.1 min (9 defect positions) on 16 vCPUs (AMD EPYC).", "Our DFT code, r²SCAN relaxation in a fixed cell, 9 runs (80 atoms, 4 k-points): from 59 s (5 steps) to 22 min (43 steps) on 16 vCPUs, summing to 79 min.", "Our DFT code, r²SCAN single point, 18 runs (80 atoms, 4 k-points, spin-polarised): 37 s to 1.8 min each on 16 vCPUs (AMD EPYC), summing to 18 min.", "Our DFT code, r²SCAN single point, 2 runs (40 atoms): 9 s (2×2×2 k-mesh) and 20 s (54 k-points) on 4 vCPUs (AMD EPYC).", "Together these used 27 vCPU-hours.", "Its runs, timed or not, include those on the perfect crystal."]}}